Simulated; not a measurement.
{"formula": "Ti4Au2CN", "space_group": "P-3m1", "property": "relaxed structure and formation energy", "method": {"name": "r²SCAN", "program": "our DFT code", "known_error": "On alloys and other crystals with few anions or none in our tests, it missed measured formation enthalpies by 0.05 eV per atom and volumes by 1.5% on average. Its competing phases and elements may have used any of our builds. Put on one zero, their energies agreed within 0.13 meV per atom in nine of ten, but about one magnetic run in fifty ended in another state."}, "notes": ["A learned potential took the relaxation's first steps, and DFT finished it. No distortion of lower symmetry was looked for, except any that an order of spins or orbitals brings, so the crystal may be unstable against one.", "The values with spin–orbit coupling rest on a further run, with no atom moved. All the others leave it out. In our tests on six compounds, our DFT code and VASP differed by 0.01 eV per atom on average in the coupling's effect on the formation energy.", "The hull is built from a list of measured and predicted phases of these elements, in the same method. Most of those were relaxed by a learned potential and then loosely by DFT, which in a few left the potential's cell as it was.", "In our tests the cohesive energies of 22 transition metals missed by 0.4 eV per atom on average, and a compound carries its elements' errors in proportion.", "The states at the Fermi level are averaged over about 0.1 eV.", "A label such as Ti1 counts that element's sites, in the structure's order.", "The formation energy is relative to ω-Ti (lower in r²SCAN than its usual form), fcc Au, graphite and N₂ molecules.", "Our list of phases has no other structure of this formula, so none was compared."], "values": {"formation_energy_eV_per_atom": -0.976, "energy_above_hull_meV_per_atom": 55, "cohesive_energy_eV_per_atom": 5.72, "band_gap_eV": 0.0, "states_at_fermi_level_per_eV_per_atom": 0.51, "unenhanced_sommerfeld_coefficient_mJ_per_K2_per_mol_of_atoms": 1.19, "density_g_per_cm3": 9.35, "volume_Å3_per_atom": 13.58, "magnetic_order": "none", "formation_energy_with_spin_orbit_eV_per_atom": -0.993, "band_gap_with_spin_orbit_eV": 0.0, "states_at_fermi_level_with_spin_orbit_per_eV_per_atom": 0.49, "dimensions_of_bonding": 3, "is_polar": false, "nearest_neighbours_Å": {"Ti–N": 2.09, "Ti–C": 2.11, "Ti–Au": 2.84}, "neighbours": {"Ti1": "3 C at 2.11 Å, 3 Au at 2.85 Å and 9 Ti (3 at 2.93 and 6 at 3.04 Å)", "Ti2": "3 N at 2.09 Å, 3 Au at 2.84 Å and 9 Ti (3 at 2.86 and 6 at 3.04 Å)", "Au": "6 Ti (3 at 2.84 and 3 at 2.85 Å) and 6 Au at 3.04 Å [anticuboctahedron]", "C": "6 Ti at 2.11 Å [CTi₆ octahedron]", "N": "6 Ti at 2.09 Å [NTi₆ octahedron, angles 86 to 94°]"}, "lowest_mixture_of_other_formulas": [{"formula": "Ti6C3N2", "space_group": "C2/m", "share_of_atoms": 0.423, "formation_energy_eV_per_atom": -1.376, "structure_is_by_analogy": true}, {"formula": "TiAu2", "space_group": "Cmcm", "share_of_atoms": 0.288, "formation_energy_eV_per_atom": -0.489, "structure_is_from": "our own calculations"}, {"formula": "Ti3AuN", "space_group": "Pm-3m", "share_of_atoms": 0.24, "formation_energy_eV_per_atom": -1.138, "structure_is_from": "Alexandria"}, {"formula": "Ti3AuC", "space_group": "Pm-3m", "share_of_atoms": 0.048, "formation_energy_eV_per_atom": -0.721, "structure_is_from": "Alexandria"}], "energy_above_that_mixture_meV_per_atom": 55}, "structure": {"cell": {"a": 3.041, "c": 13.565}, "sites": [["Ti", "2d", "1/3", "2/3", 0.0863], ["Ti", "2d", "1/3", "2/3", 0.4169], ["Au", "2d", "1/3", "2/3", 0.7478], ["C", "1a", 0, 0, 0], ["N", "1b", 0, 0, 0.5]], "relaxed_in": "r²SCAN", "before_relaxation": {"source": "a calculated one from the Open Quantum Materials Database", "space_group": "P-3m1", "cell": {"a": 3.048, "c": 13.659}, "sites": [["Ti", "2d", "1/3", "2/3", 0.086], ["Ti", "2d", "1/3", "2/3", 0.4169], ["Au", "2d", "1/3", "2/3", 0.7483], ["C", "1a", 0, 0, 0], ["N", "1b", 0, 0, 0.5]]}}, "notes_on_the_results": {"notes": ["Through its 3 C, Ti1 shares edges with 3 Ti, and corners with 9 Ti (Ti–C–Ti 92 to 180°). Through its 3 N, Ti2 shares edges with 3 Ti, and corners with 9 Ti (Ti–N–Ti 94 to 180°). That count leaves out Au.", "No lower state came from starting with parallel spins."]}, "run_times": {"relaxation_and_ground_state": ["The learned potential PET-MAD, first guess at the structure, which DFT may not use (8 atoms): 16 s on 4 vCPUs (AMD EPYC).", "Our DFT code, r²SCAN single point, 5 runs (8 atoms): from 8 s (128 k-points, spin-polarised) to 13 s (972 k-points) on 4 vCPUs (AMD EPYC), summing to 49 s.", "Our DFT code, r²SCAN relaxation (8 atoms, 432 k-points, 6 steps): 9 s on 16 vCPUs (AMD EPYC).", "Our DFT code, r²SCAN single point with band energies (8 atoms, 441 k-points, bands at 259 k-points): 9 s on 16 vCPUs (AMD EPYC).", "Our DFT code, r²SCAN single point with density of states (8 atoms, 225 k-points, 1,800-point k-mesh for the density of states): 13 s on 4 vCPUs (AMD EPYC).", "Our DFT code, r²SCAN+SOC single point with density of states (8 atoms, 225 k-points, 1,800-point k-mesh for the density of states): 15 s on 16 vCPUs (AMD EPYC).", "Together these used 14 vCPU-minutes."]}}